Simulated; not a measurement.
{"formula": "C6H16Cl2N2O3", "space_group": "P2_1", "property": "orbital make-up of the electronic states", "method": {"name": "r²SCAN+rVV10, with Löwdin's projections of the states", "program": "our DFT code", "known_error": "In our tests on 61 crystals, our DFT code and VASP agreed within 0.05 eV on a centre and 1 point on a share nine times in ten, but another choice of orbitals often changes a share by 10 to 60% of itself, and typically moves a centre by 0.1 eV, or by 0.3 for an early metal's d and 0.7 for a metal's p."}, "notes": ["Our DFT code projects the states on free atoms' orbitals, made orthogonal by Löwdin's method, and our own script averages over energy, so counts and shares are approximate.", "A shell's centre is the mean energy of the middle 80% of its filled states, over all its element's atoms, and its marks are the means around their 10% and 90% points. Its count includes its share of the bonds, so a formally empty shell has one too.", "What a shell has below the lowest energy that is counted, as in the 2s bands of N, O and F, is left out, so its count can be short.", "Energies are from the valence-band top, and states are counted down to −12 eV. A shell may have gaps between its marks, so its centre is a mean and needn't be a level. Weight in a distant band can pull a mark far out, and the centre too.", "The shares of the highest filled and the lowest empty state are means over any states that are degenerate with them. Those within 0.3 eV can differ, since a flatter band nearby can outweigh that state.", "The rest of the states lies in shells that aren't named, such as most elements' outer s, or in no orbital, as between the atoms.", "The remaining notes are on the crystal's structure and ground state.", "In a crystal of molecules, the gap in r²SCAN+rVV10 was typically 35 to 45% narrower than by G₀W₀ in our tests."], "structure": {"cell": {"a": 7.553, "b": 9.052, "c": 7.795, "beta": 112.94}, "sites": [["C", "2a", 0.0435, 0, 0.4243], ["C", "2a", 0.0735, 0.1378, 0.3236], ["C", "2a", 0.1534, 0.0364, 0.6315], ["C", "2a", 0.3296, 0.1165, 0.6291], ["C", "2a", 0.3989, 0.7984, 0.2063], ["C", "2a", 0.4429, 0.201, 0.807], ["H", "2a", 0.0184, 0.5821, 0.2424], ["H", "2a", 0.0515, 0.7102, 0.7196], ["H", "2a", 0.1062, 0.1131, 0.2027], ["H", "2a", 0.1043, 0.9014, 0.3876], ["H", "2a", 0.1915, 0.9365, 0.7163], ["H", "2a", 0.1699, 0.8886, 0.0087], ["H", "2a", 0.2152, 0.5568, 0.5949], ["H", "2a", 0.1971, 0.3152, 0.5089], ["H", "2a", 0.2968, 0.7322, 0.2419], ["H", "2a", 0.3419, 0.2438, 0.4085], ["H", "2a", 0.343, 0.2675, 0.8452], ["H", "2a", 0.3532, 0.5373, 0.0531], ["H", "2a", 0.4227, 0.0391, 0.5954], ["H", "2a", 0.422, 0.6468, 0.9127], ["H", "2a", 0.4341, 0.0135, 0.9677], ["H", "2a", 0.4624, 0.8813, 0.3159], ["O", "2a", 0.0476, 0.1375, 0.6915], ["O", "2a", 0.1525, 0.4683, 0.6195], ["O", "2a", 0.3052, 0.8681, 0.0304], ["N", "2a", 0.2415, 0.2181, 0.4652], ["N", "2a", 0.4688, 0.5919, 0.0399], ["Cl", "2a", 0.1205, 0.4383, 0.0948], ["Cl", "2a", 0.4195, 0.7252, 0.6547]], "relaxed_in": "r²SCAN+rVV10", "starting_structure": "a measured one from the Crystallography Open Database"}, "values": {"filled_shells": {"C 2p": {"electrons_per_atom": 2.7, "centre_eV": -5.19, "lower_mark_eV": -9.0, "upper_mark_eV": -1.9}, "H 1s": {"electrons_per_atom": 0.6, "centre_eV": -5.78, "lower_mark_eV": -9.6, "upper_mark_eV": -2.1}, "O 2p": {"electrons_per_atom": 4.7, "centre_eV": -3.59, "lower_mark_eV": -8.1, "upper_mark_eV": -0.6}, "N 2p": {"electrons_per_atom": 3.7, "centre_eV": -7.01, "lower_mark_eV": -9.3, "upper_mark_eV": -3.4}, "Cl 3p": {"electrons_per_atom": 5.7, "centre_eV": -0.63, "lower_mark_eV": -1.5, "upper_mark_eV": -0.2}}, "shares_within_0.3_eV_of_the_valence_band_top_percent": {"Cl 3p": 52, "O 2p": 31, "C 2p": 12, "H 1s": 2, "N 2p": 1, "the rest": 2}, "shares_within_0.3_eV_of_the_conduction_band_bottom_percent": {"H 1s": 45, "C 2p": 17, "O 2p": 2, "Cl 3p": 1, "N 2p": 1, "the rest": 34}, "shares_of_the_highest_filled_state_percent": {"Cl 3p": 48, "O 2p": 33, "C 2p": 14, "H 1s": 3, "the rest": 2}, "shares_of_the_lowest_empty_state_percent": {"H 1s": 47, "C 2p": 17, "O 2p": 1, "Cl 3p": 1, "N 2p": 1, "the rest": 33}}, "ground_state": {"method": "r²SCAN+rVV10", "program": "our DFT code", "energy_above_hull_meV_per_atom": 155, "magnetic_order": "none"}, "notes_on_the_results": {"notes": ["The remaining notes are on the crystal's structure and ground state.", "Another structure of this formula, a measured one (COD 2022065) in space group P2_1 too, made of separate Cl and C₆H₁₆O₃N₂ groups whose atoms are bonded differently, lies 34 meV per atom below the crystal."]}, "run_times": {"this_property": ["Our DFT code, r²SCAN+rVV10 single point with density of states (58 atoms, 48 k-points, 384-point k-mesh for the density of states): 5.2 min on 16 vCPUs (Intel Xeon)."]}}